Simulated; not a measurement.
{"formula": "MnPtGa", "space_group": "P6_3/mmc", "property": "relaxed structure and ground state", "method": {"name": "PBE", "program": "VASP 6.6.1", "in_general": "The crystal is relaxed with density functional theory in VASP, a plane-wave PAW code, using PBE, a GGA functional, with spin. DFT starts from a learned potential's guess (PET-MAD or PET-OMat) where that lies near the starting structure, and from the starting structure too where the guess goes far. A few collinear magnetic orders are tried wherever a moment survives, and the relaxation keeps the starting symmetry unless such an order lowers it. All this is at 0 K, for perfectly ordered crystals, without zero-point energy, spin–orbit coupling, a Hubbard U or long-range dispersion forces. VASP gives the energies, forces and stresses, and our own optimiser moves the atoms and the cell, with the stress corrected for the finite cutoff."}, "values": {"volume_Å3_per_atom": 15.09, "density_g_per_cm3": 11.73, "formation_energy_eV_per_atom": -0.433, "band_gap_eV": 0.0, "magnetic_order": "antiferromagnetic", "net_spin_moment_μB_per_formula_unit": 0.0, "largest_atomic_spin_moment_μB": 3.61}, "structure": {"cell": {"a": 4.347, "c": 5.534}, "sites": [["Mn", "2a", 0, 0, 0], ["Pt", "2c", "1/3", "2/3", 0.25], ["Ga", "2d", "1/3", "2/3", 0.75]], "relaxed_in": "PBE", "starting_structure": "a measured one from the Crystallography Open Database", "before_relaxation": {"space_group": "P6_3/mmc", "cell": {"a": 4.328, "c": 5.576}, "sites": [["Mn", "2a", 0, 0, 0], ["Pt", "2c", "1/3", "2/3", 0.25], ["Ga", "2d", "1/3", "2/3", 0.75]]}}, "measured": ["Measured at an unlisted temperature: a = 4.328 Å and c = 5.576 Å (Journal of the Less-Common Metals 99, 125, 1984; COD 1523336). The relaxed volume is 0.1% larger."], "notes_on_the_results": {"notes": ["Relaxed MnPtGa: space group P6_3/mmc, 6 atoms in the primitive cell, 15.09 Å³ per atom, 11.73 g/cm³", "Neighbours: Mn has 2 Mn at 2.77 Å, 6 Pt at 2.87 Å and 6 Ga at 2.87 Å. Pt has 5 Ga (3 at 2.51 and 2 at 2.77 Å) and 6 Mn at 2.87 Å. Ga has 5 Pt (3 at 2.51 and 2 at 2.77 Å) and 6 Mn at 2.87 Å. The shortest Pt–Pt distance is 3.74 Å and Ga–Ga 3.74 Å.", "Formation energy: −0.433 eV per atom, from α-Mn (space group I-43m, taken as ferrimagnetic, unlike the real metal), fcc Pt (space group Fm-3m) and α-Ga (space group Cmce).", "Magnetism: antiferromagnetic, with no net moment. Spins are opposed in half of the Mn–Mn pairs at 2.77 Å. The spins form (001) layers 2.8 Å apart, two up and two down. The moments within atomic spheres, whose radii are about 0.4 of each atom's shortest bond and so grow with it, are Mn ±3.61; Pt ±0.11 and 0.00; Ga ±0.05 and 0.00 μB.", "This is the lowest state found from six collinear starts. On the structure relaxed from parallel spins, rougher runs with fewer k-points give the states these energies in meV per Mn, by the share of Mn–Mn pairs that are opposed: this order (half at 2.76 Å and none at 4.35 Å), −11.1; all at 2.76 Å and none at 4.35 Å, −11.0; parallel, 0; none at 2.76 Å and 2/3 at 4.35 Å, +51. With each relaxed and with the full k-points, this state lies 24 meV per Mn below parallel spins. The list leaves out further states, from +55 up.", "Band gap (PBE): none, so it is a metal. The density of states at the Fermi level, averaged over about 0.1 eV, is 0.51 per eV per atom."]}, "run_times": {"this_calculation": ["VASP, PBE single point, 13 runs (spin-polarised): from 25 s (6 atoms, 100 k-points, light settings) to 6.9 min (12 atoms, 280 k-points) on 16 vCPUs, summing to 29 min.", "The learned potential PET-OMat, finite-difference Hessian to precondition DFT's relaxation, 6 runs: from 9 s to 12 s (both of those: 12 atoms) on 4 vCPUs (AMD EPYC), summing to 63 s.", "VASP, PBE relaxation, 6 runs (spin-polarised): from 81 s (6 atoms, 648 k-points, 2 steps) to 8.9 min (12 atoms, 280 k-points, 2 steps) on 16 vCPUs, summing to 27 min.", "VASP, PBE single point with band energies (12 atoms, 324 k-points, bands at 71 k-points, spin-polarised): 7.8 min on 16 vCPUs (AMD EPYC).", "Together these used 17 vCPU-hours."]}}